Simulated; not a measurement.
{"formula": "Sc2Si2O7", "space_group": "Fd-3m", "property": "elastic stiffness", "method": {"name": "r²SCAN, from the stresses under strains of about 1% with the atoms relaxed, at 0 K", "program": "dft", "known_error": "In our tests of r²SCAN on semiconductors and insulators without moments, the bulk modulus was typically 6% from the measured one (167 crystals), and the shear modulus 4%, mostly too high (57)."}, "notes": ["The constants are the independent ones, in Voigt's notation.", "The first three moduli are a polycrystal's, as Hill's means of Reuss's and Voigt's bounds, and they give the sound speeds and the Debye temperature. The hydrostatic bulk modulus is a single crystal's, in the limit of zero pressure. The minimum conductivity is Cahill's estimate of what vibrations alone would carry in the same solid fully disordered, at high temperature, and isn't the crystal's.", "An elastically stable crystal can still have unstable vibrations.", "The remaining notes are on the crystal's structure and ground state.", "The measured crystal that matches it was made under high pressure, and may be only metastable at normal pressure.", "A real form can lie above another if it is made at high pressure or temperature. DFT can also misrank two forms, as r²SCAN puts rutile above anatase, and hcp Co above bcc.", "The gap in r²SCAN is typically 20 to 30% too narrow, by our tests."], "caution": "The crystal's structure or ground state is in some doubt; see the notes after the results.", "structure": {"origin_choice": 2, "cell": {"a": 9.286}, "sites": [["Sc", "16c", 0, 0, 0], ["Si", "16d", 0.5, 0.5, 0.5], ["O", "8a", 0.125, 0.125, 0.125], ["O", "48f", 0.4261, 0.125, 0.125]], "relaxed_in": "r²SCAN", "starting_structure": "a measured one from the Crystallography Open Database"}, "values": {"bulk_modulus_GPa": 267, "shear_modulus_GPa": 165, "young_modulus_GPa": 410, "poisson_ratio": 0.24, "elastically_stable": true, "elastic_constants_GPa": {"C11": 535, "C12": 133, "C44": 144}, "density_g_per_cm3": 4.28, "hydrostatic_bulk_modulus_GPa": 267, "bulk_modulus_bounds_GPa": [267, 267], "shear_modulus_bounds_GPa": [162, 167], "universal_anisotropy_index": 0.13, "bulk_over_shear_modulus": 1.62, "young_moduli_along_x_y_z_GPa": [482, 482, 482], "linear_compressibilities_along_x_y_z_per_TPa": [1.25, 1.25, 1.25], "longitudinal_sound_speed_km_per_s": 10.7, "transverse_sound_speed_km_per_s": 6.2, "mean_sound_speed_km_per_s": 6.88, "debye_temperature_K": 981, "minimum_lattice_thermal_conductivity_W_per_m_K": 2.9}, "measured": ["Measured on Sc2Si2O7 (beta (type C), C2/m): Young's modulus 229 GPa (ceramic, 300 K, nanoindentation).", "Measured: density 4.28 g/cm³ (pyrochlore)."], "ground_state": {"method": "r²SCAN", "program": "dft", "energy_above_hull_meV_per_atom": 68, "magnetic_order": "none"}, "notes_on_the_results": {"notes": ["The remaining notes are on the crystal's structure and ground state.", "The crystal lies 68 meV per atom above another structure of this formula, a measured one (COD 1528085) in space group C2/m."]}, "run_times": {"this_property": ["r²SCAN relaxation in a fixed cell for the elastic constants, 2 runs (22 atoms, 5×5×5 k-mesh, 4 steps): 11 to 12 s each on 16 vCPUs (AMD EPYC)."]}}